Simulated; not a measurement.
{"formula": "Rb2Cd(SeO3)2", "space_group": "R-3m", "property": "point defect", "of": {"defect": "interstitial Cd"}, "method": {"name": "HSE06 supercell at one k-point, with the atoms held where r²SCAN left them after a search in PBEsol, and corrected for its size", "program": "VASP 6.6.1, with our DFT code for the band gap and the permittivities, and pydefect 0.10.1 for the correction"}, "notes": ["Charges from +2 to 0 were calculated, in a supercell of 66 atoms whose images lie 11.0 Å apart. There, at one mean-value k-point, away from Γ, VASP relaxed seven defect structures with PBEsol, and then, with r²SCAN, the best at each charge that the defect held. A relaxation stops, often at its first step in the second functional, once it is predicted to gain under 4 meV more in the first or 8 meV in the second, and that gain is counted. One that runs out of steps may have up to 50 meV left. The size correction (after Kumagai and Oba) uses a static permittivity of 5.0 to 9.0 by axis.", "Only its likeliest places were calculated, so a lower one may have been missed. Only the nearest neighbours are listed, so longer bonds may be left out.", "The remaining notes are on the crystal's structure and ground state.", "The gap in r²SCAN is typically 20 to 30% too narrow, by our tests."], "caution": "Some of these results are doubtful; see the notes after them.", "structure": {"cell": {"a": 5.756, "c": 19.718}, "sites": [["Rb", "6c", 0, 0, 0.1968], ["Cd", "3a", 0, 0, 0], ["Se", "6c", 0, 0, 0.3732], ["O", "18h", 0.1546, 0.8454, 0.5903]], "relaxed_in": "r²SCAN", "starting_structure": "a measured one from the Crystallography Open Database"}, "values": {"host_band_gap_eV": 5.45, "stable_charges": [2, 0], "further_charges_may_be_stable": true, "transition_levels": [{"charges": "+2/0", "above_valence_band_eV": 2.7, "below_conduction_band_eV": 2.74}]}, "ground_state": {"method": "r²SCAN", "program": "our DFT code", "energy_above_hull_meV_per_atom": 0, "magnetic_order": "none"}, "notes_on_the_results": {"notes": ["VASP then ran HSE06 on three of the defect's structures and on the perfect cell, with the atoms held. Those are the states that were stable in r²SCAN or might become so, and the hybrid hasn't tested any other charge. The valence-band top is the perfect cell's highest level, moved by r²SCAN's step from its k-point to the true top, and the gap of 5.4 eV is HSE06's by our DFT code.", "As the Fermi level rises through the gap, the defect's charge goes from +2 to 0. (+2/0) lies 2.70 eV above the valence-band top and 2.74 eV below the conduction-band bottom. It takes more than one electron at once (negative U), and there the charge +1 lies 0.52 eV higher. No negative state was found to be stable in the gap.", "Counting from the valence-band top, the study from r²SCAN's energies, in the same gap, has (+2/0) at 2.73 eV.", "At a charge of +2, it has 6 O at 2.35 Å and 2 Se at 2.71 Å. At a charge of 0, it has 3 O at 2.25 Å and 1 Cd at 2.48 Å, and one Cd atom has moved 1.2 Å away from it.", "No run was made at a negative charge, since the search stops where PBEsol shows no level of the defect's own for more electrons, so such a state isn't ruled out.", "HSE06 often makes so wide a gap too narrow, by a few tenths of an eV or, in the widest, by over 2 eV, so levels may lie further from one edge or both than is given, and one just inside the true gap may be missed."], "on_the_method": {"known_error": "This sort of defect wasn't checked systematically, but donors' levels deeper than 0.1 eV were 0.3 eV from measured ones on average, and anion vacancies' 0.5 eV."}}, "run_times": {"this_property": ["Our DFT code, r²SCAN single point (11 atoms, 4×4×4 k-mesh): 9 s on 4 vCPUs (Intel Xeon).", "Our DFT code, HSE06 single point with band energies (11 atoms, 36 k-points, bands at 3 k-points): 24 s on 16 vCPUs (Intel Xeon).", "Our DFT code, r²SCAN single point with band energies (11 atoms, 108 k-points, bands at 4 k-points): 11 s on 4 vCPUs (Intel Xeon).", "Our DFT code, r²SCAN DFPT Γ-point phonons, permittivity and Born charges with their ground state (11 atoms, 4×4×4 k-mesh, further k-points of its own for the field's response): 36 s on 16 vCPUs (Intel Xeon).", "pydefect, finite-size charge corrections, 9 runs: 2 to 3 s each on 4 vCPUs, summing to 20 s.", "Its runs, timed or not, include those on the perfect crystal, and the semilocal search for the defect's structures."]}}